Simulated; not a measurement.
{"formula": "TaV5Mo4", "space_group": "P4/mmm", "property": "orbital make-up of the electronic states", "method": {"name": "r²SCAN, with Löwdin's projections of the states", "program": "our DFT code", "known_error": "In our tests on 61 crystals, our DFT code and VASP agreed within 0.05 eV on a centre and 1 point on a share nine times in ten, but another choice of orbitals often changes a share by 10 to 60% of itself, and typically moves a centre by 0.1 eV, or by 0.3 for an early metal's d and 0.7 for a metal's p."}, "notes": ["Our DFT code projects the states on free atoms' orbitals, made orthogonal by Löwdin's method, and our own script averages over energy, so counts and shares are approximate.", "A shell's centre is the mean energy of the middle 80% of its filled states, over all its element's atoms, and its marks are the means around their 10% and 90% points. Its count includes its share of the bonds, so a formally empty shell has one too.", "Energies are from the Fermi level, and states are counted down to −17 eV. A shell may have gaps between its marks, so its centre is a mean and needn't be a level. Weight in a distant band can pull a mark far out, and the centre too.", "Densities of states are of both spins, and are converged to about 5%, except beside narrow peaks and in dips. Those at the Fermi level are averaged over about 0.1 eV, so beside a steep edge they take in its tail.", "The rest of the states lies in shells that aren't named, such as most elements' outer s, or in no orbital, as between the atoms. Most metals' empty p shells aren't projected on, so their neighbours' counts and shares take in part of that weight.", "These states are calculated without spin–orbit coupling, which would split Ta 5d."], "structure": {"cell": {"a": 3.069, "c": 15.456}, "sites": [["Ta", "1a", 0, 0, 0], ["V", "1d", 0.5, 0.5, 0.5], ["V", "2h", 0.5, 0.5, 0.1083], ["V", "2h", 0.5, 0.5, 0.3033], ["Mo", "2g", 0, 0, 0.203], ["Mo", "2g", 0, 0, 0.4014]], "relaxed_in": "r²SCAN", "starting_structure": "a calculated one from the Alexandria database"}, "values": {"filled_shells": {"Ta 5d": {"electrons_per_atom": 4.1, "centre_eV": -1.88, "lower_mark_eV": -3.7, "upper_mark_eV": -0.4}, "V 3d": {"electrons_per_atom": 3.9, "centre_eV": -1.53, "lower_mark_eV": -3.4, "upper_mark_eV": -0.3}, "Mo 4d": {"electrons_per_atom": 5.4, "centre_eV": -2.12, "lower_mark_eV": -3.8, "upper_mark_eV": -0.5}}, "states_at_the_fermi_level_per_eV_per_atom": 0.94, "mean_states_per_eV_per_atom_in_ranges_from_the_fermi_level": {"−1.5 to 0 eV": 1.41, "−0.3 to 0 eV": 1.27, "0 to 0.3 eV": 0.7, "0 to 1.5 eV": 0.59}, "shares_at_the_fermi_level_percent": {"V 3d": 50, "Mo 4d": 24, "Ta 5d": 9, "the rest": 16}, "states_at_the_fermi_level_per_eV_per_atom_of_its_element": {"Ta 5d": 0.87, "V 3d": 0.95, "Mo 4d": 0.57}}, "ground_state": {"method": "r²SCAN", "program": "our DFT code", "energy_above_hull_meV_per_atom": 43, "magnetic_order": "none"}, "notes_on_the_results": {"notes": ["Within 1.5 eV of the Fermi level the density of states, per eV and atom and averaged over about 0.1 eV, is highest (1.75) at −0.50 eV. It stays above half of that from −2.58 to +0.03 eV, which reaches beyond those 1.5 eV. Within 1.5 eV of the Fermi level it is lowest (0.36) at +0.70 eV."]}, "run_times": {"this_property": ["Our DFT code, r²SCAN single point with density of states (10 atoms, 432 k-points, 2,205-point k-mesh for the density of states): 16 s on 16 vCPUs (AMD EPYC)."]}}